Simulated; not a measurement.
{"formula": "PrIrGe", "space_group": "Pnma", "property": "orbital make-up of the electronic states", "method": {"name": "r²SCAN, with Löwdin's projections of the states", "program": "our DFT code", "known_error": "In our tests on 61 crystals, our DFT code and VASP agreed within 0.05 eV on a centre and 1 point on a share nine times in ten, but another choice of orbitals often changes a share by 10 to 60% of itself, and typically moves a centre by 0.1 eV, or by 0.3 for an early metal's d and 0.7 for a metal's p."}, "notes": ["Our DFT code projects the states on free atoms' orbitals, made orthogonal by Löwdin's method, and our own script averages over energy, so counts and shares are approximate.", "A shell's centre is the mean energy of the middle 80% of its filled states, over all its element's atoms, and its marks are the means around their 10% and 90% points. Its count includes its share of the bonds, so a formally empty shell has one too.", "Energies are from the Fermi level, and states are counted down to −12 eV, or −17 for Pr 5d, Ge 4s and Ge 4p. A shell may have gaps between its marks, so its centre is a mean and needn't be a level. Weight in a distant band can pull a mark far out, and the centre too.", "Densities of states are of both spins, and are converged to about 5%, except beside narrow peaks and in dips. Those at the Fermi level are averaged over about 0.1 eV, so beside a steep edge they take in its tail.", "The rest of the states lies in shells that aren't named, such as most elements' outer s, or in no orbital, as between the atoms. Most metals' empty p shells aren't projected on, so their neighbours' counts and shares take in part of that weight.", "The d shell of Pr is wide enough to take in part of the neighbours' states, so its weight in the filled states and at the Fermi level can be too high.", "These states are calculated without spin–orbit coupling, which would split Ir 5d.", "The remaining notes are on the crystal's structure and ground state.", "Pr is calculated as trivalent, with its 4f electrons held in the core, so their moment and levels are left out. Its PAW file is pslibrary's, regenerated with an added f projector that was set by agreement with VASP.", "The ground state's values with spin–orbit coupling are our DFT code's without it, plus the changes that VASP finds in r²SCAN, since our DFT code can't add it with our PAW files that hold 4f electrons in the core."], "values": {"filled_shells": {"Pr 5d": {"electrons_per_atom": 2.3, "centre_eV": -2.63, "lower_mark_eV": -7.1, "upper_mark_eV": -0.5}, "Ir 5d": {"electrons_per_atom": 8.0, "centre_eV": -2.85, "lower_mark_eV": -4.6, "upper_mark_eV": -1.3}, "Ge 4s": {"electrons_per_atom": 1.4, "centre_eV": -9.32, "lower_mark_eV": -10.1, "upper_mark_eV": -5.1}, "Ge 4p": {"electrons_per_atom": 2.8, "centre_eV": -3.49, "lower_mark_eV": -5.4, "upper_mark_eV": -0.8}}, "states_at_the_fermi_level_per_eV_per_atom": 0.37, "mean_states_per_eV_per_atom_in_ranges_from_the_fermi_level": {"−1.5 to 0 eV": 0.57, "−0.3 to 0 eV": 0.34, "0 to 0.3 eV": 0.4, "0 to 1.5 eV": 0.48}, "shares_at_the_fermi_level_percent": {"Pr 5d": 35, "Ir 5d": 34, "Ge 4p": 20, "Ge 4s": 2, "the rest": 8}, "states_at_the_fermi_level_per_eV_per_atom_of_its_element": {"Pr 5d": 0.39, "Ir 5d": 0.38, "Ge 4s": 0.026, "Ge 4p": 0.23}}, "structure": {"cell": {"a": 7.38, "b": 4.496, "c": 7.292}, "sites": [["Pr", "4c", 0.0177, 0.25, 0.1784], ["Ir", "4c", 0.3554, 0.25, 0.9275], ["Ge", "4c", 0.1941, 0.25, 0.6095]], "relaxed_in": "r²SCAN", "starting_structure": "a calculated one from the Materials Project"}, "ground_state": {"method": "r²SCAN", "program": "our DFT code", "energy_above_hull_meV_per_atom": 25, "magnetic_order_without_4f_moments": "none"}, "notes_on_the_results": {"notes": ["Within 1.5 eV of the Fermi level the density of states, per eV and atom and averaged over about 0.1 eV, is highest (0.74) at −0.80 eV. Within 1.5 eV of the Fermi level it is lowest (0.34) at −0.10 eV.", "The remaining notes are on the crystal's structure and ground state.", "The crystal lies 25 meV per atom above another structure of this formula, one built by analogy with a form of LaIrGe, in space group I4_1md."]}, "run_times": {"this_property": ["Our DFT code, r²SCAN single point with density of states (12 atoms, 200 k-points, 1,215-point k-mesh for the density of states): 29 s on 16 vCPUs (AMD EPYC)."]}}